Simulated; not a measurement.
{"formula": "Ge4Te3Se", "space_group": "R3m", "property": "point defect", "of": {"defect": "interstitial Se"}, "method": {"name": "r²SCAN+rVV10 supercell at one k-point, searched from several starting structures in PBEsol, corrected for its size, and set against HSE06's band edges", "program": "VASP 6.6.1, with our DFT code for the band edges and the permittivity, and pydefect 0.10.1 for the correction", "known_error": "This sort of defect wasn't checked systematically, but donors' levels deeper than 0.1 eV were 0.4 eV from measured ones on average, and anion vacancies' 0.6 eV; formation energies were 0.5 eV off for Schottky and Frenkel pairs, nearly all in halides, and a like calculation of neutral oxygen vacancies was 0.8 eV off."}, "notes": ["Charges from 0 to −2 were calculated, in a supercell of 48 atoms whose images lie 10.2 Å apart. There, at one mean-value k-point, away from Γ, VASP relaxed nine defect structures with PBEsol, and then, with r²SCAN+rVV10, the best at each charge that the defect held. A relaxation stops, often at its first step in the second functional, once it is predicted to gain under 4 meV more in the first or 8 meV in the second, and that gain is counted. One that runs out of steps may have up to 50 meV left. The size correction (after Kumagai and Oba) uses a static permittivity of 38 to 106 by axis, from our DFT code's perturbation theory with r²SCAN. That functional gives this crystal a direct gap of only 0.35 eV, so the permittivity is a rough one, from a coarse k-mesh that avoids the points of high symmetry.", "Only its likeliest places were calculated, so a lower one may have been missed. Only the nearest neighbours are listed, so longer bonds may be left out.", "The remaining notes are on the crystal's structure and ground state.", "The ground state's two gaps alone don't show whether spin–orbit coupling has inverted the bands."], "caution": "Some of these results are doubtful; see the notes after them.", "structure": {"cell": {"a": 8.236, "c": 10.785}, "sites": [["Ge", "3a", 0, 0, 0], ["Ge", "9b", 0.1575, 0.8425, 0.3335], ["Te", "9b", 0.1664, 0.8336, 0.802], ["Se", "3a", 0, 0, 0.4559]], "relaxed_in": "r²SCAN+rVV10", "starting_structure": "an ordered model of a disordered alloy, made by putting other elements into a structure from the Materials Project or the Crystallography Open Database and relaxing it with the learned potential PET-OMat"}, "values": {"stable_charges": null, "transition_levels": null, "formation_energy_with_fermi_level_at_valence_band_top_eV": null, "formation_energy_with_fermi_level_in_mid_gap_eV": null}, "ground_state": {"method": "r²SCAN+rVV10", "program": "our DFT code", "energy_above_hull_meV_per_atom": 47, "magnetic_order": "none"}, "notes_on_the_results": {"notes": ["The band edges are HSE06's, by our DFT code, 0.5 eV apart. Aligned by the mean electrostatic potential, HSE06's valence-band top lies 0.07 eV below r²SCAN+rVV10's, and its conduction-band bottom 0.09 eV above r²SCAN+rVV10's, whose gap is 0.33 eV with the supercell's settings. These values leave out spin–orbit coupling, which narrows the ground state's gap by 0.06 eV. Unless it is said below, a deep level stays put while those edges move, so its depth changes by that edge's shift.", "The defect's levels aren't settled, since at a charge of −1 the whole cell rearranged. Started from the same rearrangement, the perfect supercell gains nothing that matters in PBEsol, so the rearrangement is the defect's own, and reaches too far for this cell.", "The study goes on without counting those runs of the defect, so none of the numbers below is settled. As the Fermi level rises through the gap, the defect's charge goes from 0 to −2. (0/−2) isn't settled: at a charge of −1, a state that holds its hole may be missing. Whatever that state's energy, the charges 0 and −2 cross 0.20 eV above the valence-band top and 0.28 eV below the conduction-band bottom. The charge of 0 may not be stable at all, since the state at a charge of −1 may lie lower.", "At a charge of −2, it has 3 Ge at 2.38 to 2.87 Å, and one Ge atom has moved 1.9 Å away from it. At a charge of 0, it has 1 Se at 2.32 Å and 3 Ge at 2.70 to 2.82 Å, and one Se atom has moved 1.0 Å away from it.", "Formation energy, not settled: 1.09 eV with the Fermi level in mid-gap (1.17 eV at the valence-band top and 0.61 eV at the conduction-band bottom), under the conditions of growth that favour the defect most, with a chemical potential, counted from the element at 0 K, of −0.42 eV for Se, in equilibrium with solid GeTe from Alexandria and solid GeSe₂ from the Materials Project. Under the conditions that favour it least, it costs 0.07 eV more. These energies put the crystal 47 meV per atom above its competing phases of other formulas, so it is taken as level with them, which narrows the chemical potentials' range or fixes them.", "At a charge of 0, −1 and −2 at least one starting structure didn't settle, or rearranged the whole cell, and is left out. No run was made at a positive charge, since the search stops where PBEsol shows no level of the defect's own for more holes, so such a state isn't ruled out.", "These further numbers aren't settled. By r²SCAN+rVV10's own states, at 0, −1 and −2, (−1/−2) lies 0.22 eV inside the valence band.", "The remaining notes are on the crystal's structure and ground state.", "In r²SCAN+rVV10, a gap as narrow as this crystal's is often half the real one, or less."]}, "run_times": {"this_property": ["Our DFT code, r²SCAN single point, 2 runs (8 atoms): 6 s (54 k-points) and 7 s (196 k-points) on 4 vCPUs (AMD EPYC).", "Our DFT code, r²SCAN single point with band energies, 4 runs (8 atoms, 108 k-points): from 9 s (bands at 28 k-points) to 20 s (bands at 101 k-points) on 4 vCPUs (AMD EPYC), summing to 49 s.", "Our DFT code, HSE06 single point with band energies (8 atoms, 80 k-points, bands at 3 k-points): 69 s on 16 vCPUs (AMD EPYC).", "Our DFT code, r²SCAN DFPT permittivity and Born charges with their ground state (8 atoms, 50 k-points): 2.4 min on 4 vCPUs (AMD EPYC).", "Our DFT code, r²SCAN DFPT Γ-point phonons with their ground state (8 atoms, 50 k-points): 22 s on 16 vCPUs (AMD EPYC).", "pydefect, finite-size charge corrections, 6 runs: 2 to 3 s each on 4 vCPUs, summing to 13 s.", "Its runs, timed or not, include those on the perfect crystal, and any on an element, but not those behind its hull of competing phases."]}}